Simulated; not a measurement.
{"formula": "KBeCmF6", "space_group": "P2_1/m", "property": "refractive index and optical absorption", "method": {"name": "r²SCAN by independent particles, moved to HSE06's gap, without excitons, local fields, phonons or spin–orbit coupling", "program": "dft", "known_error": "We have no test on magnets, and in our tests on 54 other crystals with direct gaps over 1.2 eV, it missed the refractive index measured below the gap by 3% on average."}, "notes": ["In a magnet one shift for all transitions is crude, and those within an ion's own shell, which colour many such crystals, are missing. If p, d or f levels of Cm form a band edge, spin–orbit coupling mixes them, which can brighten a weak or forbidden transition, though not one that parity forbids, and can shrink the spread between polarisations. r²SCAN misplaces the f levels of Cm, so the transitions from or to them are unreliable.", "Spin–orbit coupling, which is left out, narrows the band gap by an estimated 0.98 eV, and may move the onsets by as much.", "The onsets share the error of HSE06's gap. We have no test on such magnets, and in our tests on four magnetic dioxides of actinides HSE06 missed the measured gap by 0.3 eV on average.", "The remaining notes are on the crystal's structure and ground state.", "Nearly all the compounds of Cm from which the hull is built are copies of like elements' compounds, so a missing competing phase is likelier than usual.", "The gap of a halide in r²SCAN is typically 25 to 35% too narrow, by our tests.", "With spin–orbit coupling a gap in r²SCAN is usually too narrow, so it needn't be nearer the real one than the gap without.", "r²SCAN can choose the wrong magnetic order, or give one to a crystal that really has none."], "structure": {"cell": {"a": 6.306, "b": 6.06, "c": 7.122, "beta": 112.41}, "sites": [["K", "2e", 0.0697, 0.25, 0.2093], ["Be", "2e", 0.7609, 0.25, 0.5275], ["Cm", "2e", 0.3838, 0.25, 0.818], ["F", "2e", 0.535, 0.25, 0.5616], ["F", "2e", 0.9707, 0.25, 0.733], ["F", "4f", 0.2253, 0.5458, 0.5983], ["F", "4f", 0.3093, 0.5026, 0.0383]], "relaxed_in": "r²SCAN", "starting_structure": "a guess, made by putting other elements into another crystal's structure, with its cell estimated from like compounds, by learned potentials and a fit to DFT's volumes"}, "values": {"refractive_index_at_long_wavelengths": 1.47, "electronic_permittivity": 2.15, "refractive_index_at_589_nm": 1.47, "refractive_index_at_589_nm_by_polarisation": {"at 52° from a": 1.47, "at 29° from c": 1.47, "along b": 1.48}, "birefringence_at_long_wavelengths": 0.012, "birefringence_at_589_nm": 0.013, "abbe_number": 110, "onset_of_direct_absorption_at_1_per_μm_eV": 7.64, "onset_above_band_gap_eV": 0.12, "onset_of_direct_absorption_at_10_per_μm_eV": 9.24, "direct_absorption_at_589_nm_per_μm": 0, "efficiency_of_an_ideal_solar_cell_0.5_μm_thick_by_direct_absorption_percent": 0.0}, "ground_state": {"method": "r²SCAN", "program": "dft", "energy_above_hull_meV_per_atom": 1, "magnetic_order": "antiferromagnetic"}, "notes_on_the_results": {"notes": ["Every transition is moved up by 2.55 eV, which makes the least direct gap 7.53 eV, as in HSE06. That is also its band gap, to within 0.02 eV.", "The transition across r²SCAN's least direct gap, at Γ, is forbidden or nearly so: its Kane energy 2|p|²/m is under 0.01 eV. No transition at that point up to 3.0 eV higher has a mean Kane energy of 1 eV.", "Some polarisation reaches 1 per μm at 7.56 eV, and at 7.66 eV all of them do, a spread of 0.11 eV. The first polarisation lies nearly perpendicular to the ab plane and the last at 11° from a, 69° apart. In between, the strongest absorption falls back to 1.2 per μm, at 7.64 eV.", "Up to 15 eV, the mean ε₂, smoothed by 0.1 eV, has peaks of 0.73 at 9.4 eV, 2.0 at 11.0 eV and 2.4 at 14.6 eV."]}, "run_times": {"this_property": ["HSE06 single point with band energies (18 atoms, 3×3×3 k-mesh, bands at 8 k-points, spin-polarised): 4.8 min on 16 vCPUs (Intel Xeon).", "r²SCAN single point with independent-particle optics, 2 runs (18 atoms, 150 k-points, spin-polarised): 58 s (1 k-point for the optics, 59 empty bands) and 14 min (79 empty bands, k·p interpolation between the k-points) on 16 vCPUs.", "Together these used 5.2 vCPU-hours."]}}